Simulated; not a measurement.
{"formula": "Yb2V2O7", "space_group": "Fd-3m", "property": "phonon spectrum", "method": {"name": "harmonic phonons by finite displacements in r²SCAN+U", "program": "The DFT code for the forces and phonopy 4.13 for the interpolation, with our own scripts for the force constants and sums", "known_error": "Our tests against measurement had no spectrum whose electrons changed their state."}, "notes": ["The values leave out spin–orbit coupling.", "The remaining notes are on the crystal's structure and ground state.", "A real form can lie above another if it is made at high pressure or temperature. DFT can also misrank two forms, as r²SCAN puts rutile above anatase, and hcp Co above bcc.", "r²SCAN binds trivalent Yb too weakly, by about 0.6 eV for each Yb atom beyond its usual error, and divalent YbCl₂ by 0.4, in our tests against measurement. It also puts Yb's filled 4f levels too high, which narrows the gap of a compound of divalent Yb or closes it.", "r²SCAN+U can choose the wrong magnetic order, or give one to a crystal that really has none."], "caution": "Some of these results are doubtful; see the notes after them.", "structure": {"origin_choice": 2, "cell": {"a": 9.922}, "sites": [["Yb", "16c", 0, 0, 0], ["V", "16d", 0.5, 0.5, 0.5], ["O", "8a", 0.125, 0.125, 0.125], ["O", "48f", 0.419, 0.125, 0.125]], "relaxed_in": "r²SCAN+U (U = 1 eV on V)", "starting_structure": "a calculated one from the Materials Project"}, "values": {"has_imaginary_modes": null, "highest_frequency_cm-1": null, "mean_frequency_cm-1": null, "zero_point_energy_meV_per_atom": null, "vibrational_entropy_J_per_K_mol_atoms": null, "isochoric_heat_capacity_J_per_K_mol_atoms": null}, "ground_state": {"method": "r²SCAN+U", "program": "dft", "energy_above_hull_meV_per_atom": 23, "magnetic_order": "ferrimagnetic", "kind_of_order_is_decided_in_this_method": false}, "notes_on_the_results": {"notes": ["The spectrum isn't settled, since shifts of the atoms by about 0.003 Å changed the energy or the moments by more than harmonic forces allow.", "So the following numbers, which the forces give all the same, don't count as values. They may be far off, and show neither that the crystal is stable nor that it would distort. They were found by frozen waves at 3 distinct wavevectors, interpolated by phonopy from a superlattice that is at least 14 Å across. The lowest mode is 108i cm⁻¹ at X.", "At Γ the optical modes are at 78i (×3), 56 (×3), 82 (×2), 87 (×3), 118 (×3), 156 (×3), 165, 212 (×2), 227 (×3), 239, 272 (×3), 295 (×3), 314 (×3), 317 (×2), 354, 360 (×3), 386, 404 (×3), 444 (×3), 453 (×3), 469 (×2), 520 (×3), 539 (×3), 599 (×3) and 665 (×3) cm⁻¹. The whole spectrum's top is 712 cm⁻¹.", "On the zone's boundary, where a wave doubles the cell, the lowest mode at each point is 108i cm⁻¹ at X and 60i cm⁻¹ at L.", "With every imaginary mode, which is 3.5% of all, taken as a real one of the same size, the sums over the zone give a mean frequency of 308 cm⁻¹, a zero-point energy of 57.2 meV per atom, and at 298 K an entropy of 23.3 and a heat capacity of 20.2 J/(K·mol of atoms).", "The remaining notes are on the crystal's structure and ground state.", "Another structure of this formula, one built by analogy with a form of Ca₂V₂O₇, in space group P-1, lies 12 meV per atom below the crystal.", "The magnetic order is undecided, since the lowest states are too close to rank with confidence.", "The crystal comes out as a metal with its U, which suits insulators: a U favours moments, and an order of charges or orbitals that would open a gap can be missed.", "Spin–orbit coupling takes the ground state's density of states at the Fermi level from 0.55 to 0.90 per eV per atom. So large a change may come from a sharp peak, and is then unreliable."]}, "run_times": {"this_property": ["r²SCAN+U single point (22 atoms, 6×6×6 k-mesh, spin-polarised): 2.4 min on 4 vCPUs (AMD EPYC).", "r²SCAN+U single point, 16 runs (spin-polarised): from 13 min (22 atoms, 6×6×6 k-mesh) to 2.6 h (44 atoms, 108 k-points) on 32 vCPUs, summing to 14 h.", "r²SCAN+U single point, 3 runs (spin-polarised): from 13 min (22 atoms, 6×6×6 k-mesh) to 42 min (44 atoms, 108 k-points) on 16 vCPUs (AMD EPYC), summing to 85 min.", "r²SCAN+U single point, with its SCF unconverged, 25 runs (spin-polarised): from 12 min (22 atoms, 6×6×6 k-mesh) to 1.9 h (44 atoms, 108 k-points) on 16 vCPUs (AMD EPYC), summing to 24 h.", "phonopy, phonon spectrum and thermal properties from given force constants (22 atoms): 3 s on 4 vCPUs (AMD EPYC).", "Together these used 862 vCPU-hours."]}}